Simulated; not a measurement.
{"formula": "CrNbS4", "space_group": "P2/m", "property": "relaxed structure and formation energy", "method": {"name": "r²SCAN+rVV10", "program": "dft", "known_error": "On layered crystals in our tests, it missed measured formation enthalpies by 0.08 eV per atom and volumes by 1.9% on average. Its competing phases and elements may have used any of our builds. Put on one zero, their energies agreed within 0.13 meV per atom in nine of ten, but about one magnetic run in fifty ended in another state."}, "notes": ["A learned potential took the relaxation's first steps, and DFT finished it. No distortion of lower symmetry was looked for, except any that an order of spins or orbitals brings, so the crystal may be unstable against one.", "The hull is built from a list of measured and predicted phases of these elements, in the same method. Most of those were relaxed by a learned potential and then loosely by DFT, which in a few left the potential's cell as it was.", "In our tests the cohesive energies of 22 transition metals missed by 0.4 eV per atom on average, and a compound carries its elements' errors in proportion.", "A label such as S1 counts that element's sites, in the structure's order.", "The formation energy is relative to antiferromagnetic bcc Cr, bcc Nb and orthorhombic S₈.", "Our list of phases has no other structure of this formula, so none was compared.", "r²SCAN+rVV10 can give a metal moments that are too large, or that the real one lacks, and can choose the wrong order."], "caution": "Some of these results are doubtful; see the notes after them.", "values": {"formation_energy_eV_per_atom": -1.024, "energy_above_hull_meV_per_atom": 53, "cohesive_energy_eV_per_atom": 4.83, "band_gap_eV": 0.0, "states_at_fermi_level_per_eV_per_atom": 0.12, "unenhanced_sommerfeld_coefficient_mJ_per_K2_per_mol_of_atoms": 0.28, "density_g_per_cm3": 3.85, "volume_Å3_per_atom": 19.66, "magnetic_order": "antiferromagnetic", "kind_of_order_is_decided_in_this_method": true, "net_moment_μB_per_formula_unit": 0.0, "dimensions_of_bonding": 2, "is_polar": false, "nearest_neighbours_Å": {"Cr–S": 2.4, "Nb–S": 2.43}, "neighbours": {"Cr": "6 S at 2.40 Å [CrS₆ octahedron, angles 87 to 93°]", "Nb": "6 S (2 at 2.43 and 4 at 2.46 Å) [NbS₆ octahedron]", "S1": "1 Cr at 2.40 Å and 2 Nb at 2.46 Å", "S2": "2 Cr at 2.40 Å and 1 Nb at 2.43 Å"}, "shortest_distances_of_other_pairs_Å": {"Cr–Nb": 3.37, "Cr–Cr": 3.43, "Nb–Nb": 3.43}, "lowest_mixture_of_other_formulas": [{"formula": "NbS3", "space_group": "P2_1/m", "share_of_atoms": 0.424, "formation_energy_eV_per_atom": -0.973, "structure_is_from": "the Materials Project"}, {"formula": "Cr2S3", "space_group": "R-3", "share_of_atoms": 0.379, "formation_energy_eV_per_atom": -1.059, "structure_is_from": "the Materials Project"}, {"formula": "CrNb4S8", "space_group": "P6_3/mmc", "share_of_atoms": 0.197, "formation_energy_eV_per_atom": -1.334, "structure_is_from": "the Materials Project"}], "energy_above_that_mixture_meV_per_atom": 53}, "structure": {"cell": {"a": 5.793, "b": 3.43, "c": 6.242, "beta": 107.99}, "sites": [["Cr", "1a", 0, 0, 0], ["Nb", "1e", 0.5, 0.5, 0], ["S", "2m", 0.2465, 0, 0.7543], ["S", "2n", 0.2368, 0.5, 0.2369]], "relaxed_in": "r²SCAN+rVV10", "before_relaxation": {"source": "a calculated one from the Alexandria database", "space_group": "P2/m", "cell": {"a": 5.734, "b": 3.388, "c": 6.825, "beta": 106.07}, "sites": [["Cr", "1a", 0, 0, 0], ["Nb", "1e", 0.5, 0.5, 0], ["S", "2m", 0.2477, 0, 0.7709], ["S", "2n", 0.2254, 0.5, 0.2188]]}}, "notes_on_the_results": {"notes": ["The states at the Fermi level are averaged over about 0.1 eV. Its bands overlap so little that this average may be what gives it most of them, so they and the Sommerfeld coefficient are only rough.", "Through its 6 S, Cr shares edges with 2 Cr and 4 Nb. Through its 6 S, Nb shares edges with 4 Cr and 2 Nb.", "The strongest bonds, judged by their lengths, form layers, and the shortest contact between those is S–S at 3.55 Å.", "It has no gap, as the valence and conduction bands overlap, by at least 0.20 eV.", "Its bands, in r²SCAN+rVV10, touch or overlap only slightly, and that functional can close a real gap."]}, "run_times": {"relaxation_and_ground_state": ["The learned potential PET-OMat, first guess at the structure, which DFT may not use (6 atoms): 9 s on 4 vCPUs (Intel Xeon).", "r²SCAN+rVV10 single point, 2 runs (6 atoms): 5 s (384 k-points, light settings) and 12 s (72 k-points, spin-polarised) on 4 vCPUs.", "r²SCAN+rVV10 single point, 20 runs (spin-polarised, light settings): from 5 s (6 atoms, 384 k-points) to 31 s (24 atoms, 105 k-points) on 16 vCPUs, summing to 3.2 min.", "r²SCAN+rVV10 relaxation, 7 runs (spin-polarised): from 12 s (12 atoms, 384 k-points, 2 steps) to 30 s (12 atoms, 160 k-points, 7 steps) on 16 vCPUs, summing to 2.5 min.", "r²SCAN+rVV10 single point with band energies, 3 runs (12 atoms, 384 k-points, spin-polarised): from 17 s (bands at 40 k-points) to 45 s (bands at 288 k-points) on 16 vCPUs (Intel Xeon), summing to 92 s.", "Together these used 2.0 vCPU-hours."]}}